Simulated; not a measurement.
{"formula": "ScNi2", "space_group": "Fd-3m", "property": "orbital make-up of the electronic states", "method": {"name": "r²SCAN, with Löwdin's projections of the states", "program": "our DFT code", "known_error": "In our tests on 61 crystals, our DFT code and VASP agreed within 0.05 eV on a centre and 1 point on a share nine times in ten, but another choice of orbitals often changes a share by 10 to 60% of itself, and typically moves a centre by 0.1 eV, or by 0.3 for an early metal's d and 0.7 for a metal's p."}, "notes": ["Our DFT code projects the states on free atoms' orbitals, made orthogonal by Löwdin's method, and our own script averages over energy, so counts and shares are approximate.", "A shell's centre is the mean energy of the middle 80% of its filled states, over all its element's atoms, and its marks are the means around their 10% and 90% points. Its count includes its share of the bonds, so a formally empty shell has one too.", "Energies are from the Fermi level, and states are counted down to −12 eV, or −17 for Sc 3d. A shell may have gaps between its marks, so its centre is a mean and needn't be a level. Weight in a distant band can pull a mark far out, and the centre too.", "Densities of states are of both spins, and are converged to about 5%, except beside narrow peaks and in dips. Those at the Fermi level are averaged over about 0.1 eV, so beside a steep edge they take in its tail.", "The rest of the states lies in shells that aren't named, such as most elements' outer s, or in no orbital, as between the atoms. Most metals' empty p shells aren't projected on, so their neighbours' counts and shares take in part of that weight.", "The d shell of Sc is wide enough to take in part of the neighbours' states, so its weight in the filled states and at the Fermi level can be too high."], "caution": "The crystal's structure or ground state is in some doubt; see the notes after the results.", "values": {"filled_shells": {"Sc 3d": {"electrons_per_atom": 2.0, "centre_eV": -2.39, "lower_mark_eV": -4.4, "upper_mark_eV": -0.5}, "Ni 3d": {"electrons_per_atom": 8.9, "centre_eV": -2.14, "lower_mark_eV": -3.6, "upper_mark_eV": -0.8}}, "states_at_the_fermi_level_per_eV_per_atom": 0.63, "mean_states_per_eV_per_atom_in_ranges_from_the_fermi_level": {"−1.5 to 0 eV": 1.47, "−0.3 to 0 eV": 0.74, "0 to 0.3 eV": 0.73, "0 to 1.5 eV": 1.14}, "shares_at_the_fermi_level_percent": {"Ni 3d": 50, "Sc 3d": 26, "the rest": 24}, "states_at_the_fermi_level_per_eV_per_atom_of_its_element": {"Sc 3d": 0.49, "Ni 3d": 0.47}}, "structure": {"origin_choice": 2, "cell": {"a": 6.848}, "sites": [["Sc", "8a", 0.125, 0.125, 0.125], ["Ni", "16d", 0.5, 0.5, 0.5]], "relaxed_in": "r²SCAN", "starting_structure": "a measured one from the Crystallography Open Database"}, "ground_state": {"method": "r²SCAN", "program": "our DFT code", "energy_above_hull_meV_per_atom": 0, "magnetic_order": "none"}, "notes_on_the_results": {"notes": ["Within 1.5 eV of the Fermi level the density of states, per eV and atom and averaged over about 0.1 eV, is highest (3.12) at −1.25 eV. It stays above half of that from −1.43 to −0.83 eV. Within 1.5 eV of the Fermi level it is lowest (0.52) at +0.70 eV.", "The remaining notes are on the crystal's structure and ground state.", "Learned potentials relaxed some other structures of this formula and put them higher, and DFT didn't calculate them, so one may still be lower."]}, "run_times": {"this_property": ["Our DFT code, r²SCAN single point with density of states (6 atoms, 9×9×9 k-mesh, 17×17×17 k-mesh for the density of states): 8 s on 4 vCPUs (AMD EPYC)."]}}